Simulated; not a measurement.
{"subject": "Diffusion of Bi along the coincidence interface of Cu(111) with two sheets of graphene", "series": ["Solutes and the host's own atoms diffusing along the coincidence interface of Cu(111) with two sheets of graphene, in which the moving element changes", "Diffusion of Bi along interfaces of Cu (fcc), in which the liner or cap changes"], "method": "Plane-wave PAW r²SCAN+rVV10, at a cutoff of 450 eV, with no spin–orbit coupling, zero-point energy, tunnelling or entropy. The periodic cell has 136 sites and one defect, 8.7 Å from its images. Its size is fixed, as are the atoms at its second interface, 15.5 Å away through the Cu and 6.6 Å on the other side. The sheets were kept from sliding as a whole. The perfect crystal's cell has 108 sites, and meshes that are about as dense. A learned potential proposed the defect's forms and the hops between them, some of several atoms at once, from 4.5 Å into the Cu, where heights are negative, to 1.0 Å beyond the interface. The guest wasn't tried on the sites of the C or inside that, where it may lie lower. An optimiser of ours then relaxed on r²SCAN+rVV10's forces the forms that might be lowest, and the forms and saddles of the lowest routes, aiming at 0.03 eV/Å, on 6 k-points and with a Gaussian smearing of 0.25 eV. Those runs had no spin. It passed by those of the host's hops that the potential, corrected by the case's DFT results, put about 0.3 eV or more under their route's top. Hops in which atoms pass from site to site in a ring round the cell were left out. Each relaxed hop was traced from end to end, in steps that move no atom by more than about 1 Å, so a short one may have no points but its ends and its top. No frequencies were calculated. Each energy is a single point on 36 k-points, with a search for lower electronic states, extrapolated from a smearing of 0.15 eV. There the program solves a few k-points and interpolates to the rest, and the search's trials take a coarser mesh. The other methods are such single points on r²SCAN+rVV10's deciding structures, on 36 k-points, scaled to their own volume of Cu: rev-vdW-DF2 (390 eV, lengths × 1.0138) and RPBE+D4 (390 eV, lengths × 0.998). Lengths, charges and moments are r²SCAN+rVV10's. A route is a chain of hops that carries Bi on without end, at least partly along the named direction, and its migration barrier is its highest point over that defect's lowest form. A guest and its vacancy or extra atom travel together, within about half the cell's width, so routes on which they part are left out. Each activation energy counts from the lowest state in its own cell, so where the interface binds the mover it can have a higher one than the crystal and still carry more. An activation energy adds the cost of forming that defect from the lowest state of Bi in the same cell, with the host's atoms taken from or given to the perfect crystal.", "known_errors": "In random cases without a gap, a second search, twice as hard and on another potential, changed the easiest direction's value by 0.03 eV on average (2% of the mean value), and by over 0.1 eV in 4 of 32, and the other direction's by 0.02 eV on average (1% of the mean value), and by over 0.1 eV in 3 of 32. In tests, mostly of metals' grain boundaries, a new search in a cell of about twice the area changed the easiest direction's value by 0.15 eV on average (8% of the mean value), and by over 0.1 eV in 7 of 12, and the other direction's by 0.13 eV on average (6% of the mean value), and by over 0.1 eV in 3 of 11. One ordered boundary or interface at 0 K isn't a real one, which is more disordered and has many routes.", "lab_check": "This sort missed its lab check, of activation energies along wires' interfaces. Differences between liners or caps were off by 0.39 eV, or 128% of their measured size. Real liners and caps are often amorphous, and ours are crystals.", "clean_interface": {"method": "r²SCAN+rVV10", "surface_cells_of_wire_and_partner": [12, 13], "angle_between_their_shortest_lattice_vectors_deg": 16.1, "wire_strain_percent": 0, "partner_principal_strains_percent": [-1.5, -1.5], "wire_thickness_A": 15.5, "partner_thickness_A": 6.6, "wire_atoms_in_a_full_layer": 12, "wire_atoms_added_at_the_interface": 0, "wires_outer_layers": [{"atoms": 12, "spacing_from_the_partners_first_layer_A": 3.26}], "pairs_across_the_interface": {"Cu-C": {"shortest_A": 3.28}}, "work_of_separation_J_m2": 0.49, "work_of_parting_one_layer_within_the_wire_J_m2": 3.25, "found_by": "learned potentials' searches over translations and the number of the wire's atoms, with the lowest forms relaxed in r²SCAN+rVV10. The orientation and termination were chosen, and the interface was kept sharp."}, "doubts": ["Some of these results are doubtful; see the notes after them."], "in_the_perfect_crystal": [{"defect": "Bi on a site", "searched": {"PET-MAD": {"starts": 5, "forms": 1}, "r²SCAN+rVV10": {"forms": 1}}, "forms": [{"form": "A", "Bi": {"neighbours_A": {"Cu": [2.65, 2.65, 2.65, 2.65, 2.65, 2.65, 2.65, 2.65, 2.65, 2.65, 2.65, 2.65]}, "next_atom_beyond_those_A": 3.58, "Voronoi_volume_A3": 13.2, "from_the_nearest_Cu_site_A": 0.0, "Bader_charge_e": 0.15}, "over_the_lowest_form_eV": {"r²SCAN+rVV10": 0.0}}], "lowest_form_over_the_lowest_state_of_Bi_here_eV": {"r²SCAN+rVV10": 0.0, "rev-vdW-DF2": 0.0, "RPBE+D4": 0.0}}, {"defect": "Bi in place of Cu, with one Cu vacancy", "searched": {"PET-MAD": {"starts": 20, "forms": 5, "paths": 9}, "r²SCAN+rVV10": {"forms": 2, "paths": 2, "further_tops_looked_at": 1}}, "forms": [{"form": "A", "Bi": {"neighbours_A": {"Cu": [2.58, 2.58, 2.58, 2.58, 2.65, 2.66, 2.76, 2.76, 2.76, 2.76, 2.84]}, "next_atom_beyond_those_A": 3.31, "Voronoi_volume_A3": 14.8, "from_the_nearest_Cu_site_A": 0.32, "Bader_charge_e": 0.19}, "emptiest_Cu_site_before_it_was_emptied": {"neighbours_A": {"Cu": [2.52, 2.52, 2.52, 2.52, 2.52, 2.52, 2.52, 2.52, 2.52, 2.52, 2.52, 2.52]}, "next_atom_beyond_those_A": 3.56, "Voronoi_volume_A3": 11.3}, "nearest_atom_to_that_site_now_A": 2.19, "Bi_to_that_A": 2.19, "over_the_lowest_form_eV": {"r²SCAN+rVV10": 0.0}}, {"form": "B", "Bi": {"neighbours_A": {"Cu": [2.64, 2.65, 2.65, 2.65, 2.65, 2.65, 2.65, 2.66, 2.66, 2.66, 2.67, 2.67]}, "next_atom_beyond_those_A": 3.55, "Voronoi_volume_A3": 13.2, "from_the_nearest_Cu_site_A": 0.03, "Bader_charge_e": 0.16}, "emptiest_Cu_site_before_it_was_emptied": {"neighbours_A": {"Cu": [2.52, 2.52, 2.52, 2.52, 2.52, 2.52, 2.52, 2.52, 2.52, 2.52, 2.52, 2.52]}, "next_atom_beyond_those_A": 3.56, "Voronoi_volume_A3": 11.3}, "nearest_atom_to_that_site_now_A": 2.37, "Bi_to_that_A": 4.33, "over_the_lowest_form_eV": {"r²SCAN+rVV10": 0.6}}], "lowest_form_over_the_lowest_state_of_Bi_here_eV": {"r²SCAN+rVV10": 0.63, "rev-vdW-DF2": 0.55, "RPBE+D4": 1.05}, "main_hops": [{"hop": 1, "between_forms": ["A", "A"], "atoms_that_move_A": [["Bi", 1.87]], "Bi_at_the_top": {"neighbours_A": {"Cu": [2.49, 2.49, 2.49, 2.5, 2.83, 2.83, 2.83, 2.83]}, "next_atom_beyond_those_A": 3.31, "Voronoi_volume_A3": 16.0, "Bader_charge_e": 0.27}, "top_over_its_two_ends_eV": {"r²SCAN+rVV10": [0.31, 0.31]}, "top_over_the_lowest_form_eV": {"r²SCAN+rVV10": 0.31}}, {"hop": 2, "between_forms": ["A", "B"], "atoms_that_move_A": [["Cu", 2.37]], "Cu_at_the_top": {"neighbours_A": {"Cu": [2.32, 2.33, 2.34, 2.36]}, "next_atom_beyond_those_A": 2.68, "Voronoi_volume_A3": 14.3, "Bader_charge_e": 0.06}, "top_over_its_two_ends_eV": {"r²SCAN+rVV10": [0.94, 0.34]}, "top_over_the_lowest_form_eV": {"r²SCAN+rVV10": 0.94}}], "lowest_route_in_any_direction": {"hops_in_a_repeat": 7, "repeat_A": 2.52, "highest_hop": 2, "migration_barrier_eV": {"r²SCAN+rVV10": 0.94, "rev-vdW-DF2": 0.82, "RPBE+D4": 0.95}}}, {"defect": "Bi as an interstitial, or on a site beside an interstitial Cu atom", "not_calculated": "The learned potential put this defect's forms, and any routes that it found, over 1 eV above another's."}], "at_the_interface": [{"defect": "Bi on a site", "searched": {"PET-MAD": {"starts": 24, "forms": 8}, "r²SCAN+rVV10": {"forms": 4}}, "forms": [{"form": "A", "Bi": {"height_A": -1.14, "neighbours_A": {"Cu": [2.66, 2.66, 2.66, 2.66, 2.66, 2.67]}, "next_atom_beyond_those_A": 2.95, "Voronoi_volume_A3": 17.3, "from_the_nearest_Cu_site_A": 0.49, "Bader_charge_e": 0.15}, "over_the_lowest_form_eV": {"r²SCAN+rVV10": 0.0}}], "lowest_form_over_the_lowest_state_of_Bi_here_eV": {"r²SCAN+rVV10": 0.0, "rev-vdW-DF2": 0.0, "RPBE+D4": 0.0}}, {"defect": "Bi in place of Cu, with one Cu vacancy", "searched": {"PET-MAD": {"starts": 216, "forms": 180, "paths": 386}, "r²SCAN+rVV10": {"forms": 31, "paths": 18, "further_tops_looked_at": 47}}, "forms": [{"form": "A", "Bi": {"height_A": -1.24, "neighbours_A": {"Cu": [2.61, 2.61, 2.71, 2.72, 2.74, 2.79, 2.87, 2.93], "C": [3.16, 3.2]}, "next_atom_beyond_those_A": 3.35, "Voronoi_volume_A3": 19.1, "from_the_nearest_Cu_site_A": 0.42, "Bader_charge_e": 0.14}, "emptiest_Cu_site_before_it_was_emptied": {"height_A": -1.63, "neighbours_A": {"Cu": [2.5, 2.5, 2.5, 2.52, 2.52, 2.52, 2.52, 2.52, 2.52]}, "next_atom_beyond_those_A": 3.43, "Voronoi_volume_A3": 14.2}, "nearest_atom_to_that_site_now_A": 2.38, "Bi_to_that_A": 2.38, "over_the_lowest_form_eV": {"r²SCAN+rVV10": 0.0}}, {"form": "B", "Bi": {"height_A": -1.24, "neighbours_A": {"Cu": [2.61, 2.61, 2.71, 2.72, 2.74, 2.79, 2.87, 2.93], "C": [3.11, 3.18]}, "next_atom_beyond_those_A": 3.41, "Voronoi_volume_A3": 19.2, "from_the_nearest_Cu_site_A": 0.42, "Bader_charge_e": 0.14}, "emptiest_Cu_site_before_it_was_emptied": {"height_A": -1.63, "neighbours_A": {"Cu": [2.5, 2.5, 2.5, 2.51, 2.52, 2.52, 2.52, 2.52, 2.52]}, "next_atom_beyond_those_A": 3.35, "Voronoi_volume_A3": 14.2}, "nearest_atom_to_that_site_now_A": 2.38, "Bi_to_that_A": 2.38, "over_the_lowest_form_eV": {"r²SCAN+rVV10": 0.01}}, {"form": "C", "Bi": {"height_A": -1.24, "neighbours_A": {"Cu": [2.61, 2.61, 2.72, 2.72, 2.75, 2.79, 2.87, 2.94], "C": [3.11, 3.23]}, "next_atom_beyond_those_A": 3.33, "Voronoi_volume_A3": 19.2, "from_the_nearest_Cu_site_A": 0.43, "Bader_charge_e": 0.14}, "emptiest_Cu_site_before_it_was_emptied": {"height_A": -1.63, "neighbours_A": {"Cu": [2.5, 2.5, 2.5, 2.51, 2.52, 2.52, 2.52, 2.52, 2.52]}, "next_atom_beyond_those_A": 3.28, "Voronoi_volume_A3": 14.2}, "nearest_atom_to_that_site_now_A": 2.35, "Bi_to_that_A": 2.35, "over_the_lowest_form_eV": {"r²SCAN+rVV10": 0.02}}, {"form": "D", "Bi": {"height_A": -1.24, "neighbours_A": {"Cu": [2.61, 2.61, 2.71, 2.71, 2.75, 2.79, 2.87, 2.94], "C": [3.14, 3.2]}, "next_atom_beyond_those_A": 3.35, "Voronoi_volume_A3": 19.2, "from_the_nearest_Cu_site_A": 0.42, "Bader_charge_e": 0.14}, "emptiest_Cu_site_before_it_was_emptied": {"height_A": -1.63, "neighbours_A": {"Cu": [2.5, 2.5, 2.5, 2.52, 2.52, 2.52, 2.52, 2.52, 2.52]}, "next_atom_beyond_those_A": 3.28, "Voronoi_volume_A3": 14.2}, "nearest_atom_to_that_site_now_A": 2.39, "Bi_to_that_A": 2.39, "over_the_lowest_form_eV": {"r²SCAN+rVV10": 0.02}}, {"form": "E", "Bi": {"height_A": -1.23, "neighbours_A": {"Cu": [2.63, 2.63, 2.65, 2.65, 2.65, 2.66, 2.87, 2.87], "C": [3.08, 3.21]}, "next_atom_beyond_those_A": 3.36, "Voronoi_volume_A3": 17.4, "from_the_nearest_Cu_site_A": 0.4, "Bader_charge_e": 0.09}, "emptiest_Cu_site_before_it_was_emptied": {"height_A": -3.66, "neighbours_A": {"Cu": [2.5, 2.5, 2.5, 2.51, 2.51, 2.51, 2.52, 2.52, 2.52, 2.52, 2.52, 2.52]}, "next_atom_beyond_those_A": 3.55, "Voronoi_volume_A3": 11.2}, "nearest_atom_to_that_site_now_A": 2.44, "Bi_to_that_A": 2.84, "over_the_lowest_form_eV": {"r²SCAN+rVV10": 0.46}}], "lowest_form_over_the_lowest_state_of_Bi_here_eV": {"r²SCAN+rVV10": 0.55, "rev-vdW-DF2": 0.48, "RPBE+D4": 0.71}, "main_hops": [{"hop": 1, "between_forms": ["B", "D"], "atoms_that_move_A": [["Bi", 2.19]], "Bi_at_the_top": {"height_A": -1.28, "neighbours_A": {"Cu": [2.47, 2.49, 2.65]}, "next_atom_beyond_those_A": 3.02, "Voronoi_volume_A3": 21.0, "Bader_charge_e": 0.22}, "top_over_its_two_ends_eV": {"r²SCAN+rVV10": [0.54, 0.53]}, "top_over_the_lowest_form_eV": {"r²SCAN+rVV10": 0.55}}, {"hop": 2, "between_forms": ["one that isn't listed", "one that isn't listed"], "atoms_that_move_A": [["Cu", 2.47]], "Cu_at_the_top": {"height_A": -2.6, "neighbours_A": {"Cu": [2.31, 2.35, 2.38, 2.61, 2.71, 2.8, 2.81], "Bi": [2.58]}, "next_atom_beyond_those_A": 3.12, "Voronoi_volume_A3": 15.7, "Bader_charge_e": 0.04}, "top_over_the_lowest_form_eV": {"r²SCAN+rVV10": 0.89}}, {"hop": 3, "between_forms": ["B", "one that isn't listed"], "atoms_that_move_A": [["Cu", 2.47]], "Cu_at_the_top": {"height_A": -1.66, "neighbours_A": {"Cu": [2.29, 2.33, 2.38, 2.61, 2.66]}, "next_atom_beyond_those_A": 3.17, "Voronoi_volume_A3": 18.5, "Bader_charge_e": 0.06}, "top_over_the_lowest_form_eV": {"r²SCAN+rVV10": 0.9}}, {"hop": 4, "between_forms": ["one that isn't listed", "D"], "atoms_that_move_A": [["Cu", 2.48]], "Cu_at_the_top": {"height_A": -2.61, "neighbours_A": {"Cu": [2.31, 2.35, 2.38, 2.61, 2.7, 2.8, 2.81], "Bi": [2.58]}, "next_atom_beyond_those_A": 3.13, "Voronoi_volume_A3": 15.7, "Bader_charge_e": 0.04}, "top_over_the_lowest_form_eV": {"r²SCAN+rVV10": 0.91}}, {"hop": 5, "between_forms": ["C", "E"], "atoms_that_move_A": [["Cu", 2.47]], "Cu_at_the_top": {"height_A": -2.61, "neighbours_A": {"Cu": [2.31, 2.35, 2.38, 2.61, 2.7, 2.81, 2.81], "Bi": [2.58]}, "next_atom_beyond_those_A": 3.12, "Voronoi_volume_A3": 15.7, "Bader_charge_e": 0.04}, "top_over_its_two_ends_eV": {"r²SCAN+rVV10": [0.9, 0.45]}, "top_over_the_lowest_form_eV": {"r²SCAN+rVV10": 0.91}}], "lowest_route_along_[-101]": {"hops_in_a_repeat": 23, "repeat_A": {"[-101]": 7.55, "[1-21]": 4.36}, "highest_hop": 5, "migration_barrier_eV": {"r²SCAN+rVV10": 0.91, "rev-vdW-DF2": 0.81, "RPBE+D4": 1.06}}, "lowest_route_along_[1-21]": {"hops_in_a_repeat": 23, "repeat_A": {"[-101]": 7.55, "[1-21]": 4.36}, "highest_hop": 5, "migration_barrier_eV": {"r²SCAN+rVV10": 0.91, "rev-vdW-DF2": 0.81, "RPBE+D4": 1.06}}}, {"defect": "Bi as an interstitial, or on a site beside an interstitial Cu atom", "searched": {"PET-MAD": {"starts": 158, "forms": 119, "paths": 1163}, "r²SCAN+rVV10": {"forms": 55, "paths": 10, "further_tops_looked_at": 33}}, "forms": [{"form": "A", "Bi": {"height_A": -1.13, "neighbours_A": {"Cu": [2.64, 2.66, 2.67, 2.69, 2.69, 2.69]}, "next_atom_beyond_those_A": 2.96, "Voronoi_volume_A3": 17.6, "from_the_nearest_Cu_site_A": 0.51, "Bader_charge_e": 0.15}, "Cu_atom_farthest_off_a_site": {"height_A": -0.06, "neighbours_A": {"C": [2.08, 2.12, 2.48, 2.56], "Cu": [2.29, 2.29, 2.42]}, "next_atom_beyond_those_A": 2.82, "Voronoi_volume_A3": 14.1, "from_the_nearest_Cu_site_A": 2.05}, "Bi_to_that_A": 4.31, "host_atoms_well_off_their_sites": 1, "over_the_lowest_form_eV": {"r²SCAN+rVV10": 0.0}}, {"form": "B", "Bi": {"height_A": -1.14, "neighbours_A": {"Cu": [2.64, 2.66, 2.68, 2.68, 2.69, 2.7, 2.95, 2.96, 2.99], "C": [3.06, 3.18]}, "next_atom_beyond_those_A": 3.34, "Voronoi_volume_A3": 17.7, "from_the_nearest_Cu_site_A": 0.49, "Bader_charge_e": 0.14}, "Cu_atom_farthest_off_a_site": {"height_A": -0.06, "neighbours_A": {"C": [2.09, 2.15, 2.38, 2.52], "Cu": [2.28, 2.28, 2.58]}, "next_atom_beyond_those_A": 2.66, "Voronoi_volume_A3": 13.8, "from_the_nearest_Cu_site_A": 2.01}, "Bi_to_that_A": 4.61, "host_atoms_well_off_their_sites": 1, "over_the_lowest_form_eV": {"r²SCAN+rVV10": 0.01}}, {"form": "C", "Bi": {"height_A": -1.13, "neighbours_A": {"Cu": [2.66, 2.66, 2.68, 2.68, 2.68, 2.68]}, "next_atom_beyond_those_A": 2.98, "Voronoi_volume_A3": 17.7, "from_the_nearest_Cu_site_A": 0.5, "Bader_charge_e": 0.17}, "Cu_atom_farthest_off_a_site": {"height_A": -0.06, "neighbours_A": {"C": [2.07, 2.1, 2.56, 2.59], "Cu": [2.27, 2.35, 2.38]}, "next_atom_beyond_those_A": 2.76, "Voronoi_volume_A3": 14.1, "from_the_nearest_Cu_site_A": 2.01}, "Bi_to_that_A": 3.29, "host_atoms_well_off_their_sites": 1, "over_the_lowest_form_eV": {"r²SCAN+rVV10": 0.08}}, {"form": "D", "Bi": {"height_A": -0.91, "neighbours_A": {"Cu": [2.57, 2.58, 2.59, 2.6, 2.6, 2.61, 2.82], "C": [2.93, 2.98, 3.21]}, "next_atom_beyond_those_A": 3.31, "Voronoi_volume_A3": 16.4, "from_the_nearest_Cu_site_A": 1.28, "Bader_charge_e": 0.2}, "Cu_atom_farthest_off_a_site": {"height_A": -1.77, "neighbours_A": {"Cu": [2.33, 2.37, 2.38, 2.42, 2.5, 2.53, 2.58, 2.6], "Bi": [2.57]}, "next_atom_beyond_those_A": 3.38, "Voronoi_volume_A3": 13.8, "from_the_nearest_Cu_site_A": 1.32}, "Bi_to_that_A": 2.57, "host_atoms_well_off_their_sites": 6, "over_the_lowest_form_eV": {"r²SCAN+rVV10": 1.24}}], "lowest_form_over_the_lowest_state_of_Bi_here_eV": {"r²SCAN+rVV10": 0.87, "rev-vdW-DF2": 0.79, "RPBE+D4": 1.1}, "main_hops": [{"hop": 1, "between_forms": ["D", "one that isn't listed"], "atoms_that_move_A": [["Cu", 1.8], ["Bi", 1.52], ["Cu", 1.43], ["Cu", 1.29], ["Cu", 1.29], ["Cu", 1.25]], "Bi_at_the_top": {"height_A": -1.0, "neighbours_A": {"Cu": [2.51, 2.54, 2.57, 2.6, 2.74, 2.79], "C": [2.95, 3.1]}, "next_atom_beyond_those_A": 3.22, "Voronoi_volume_A3": 17.5, "Bader_charge_e": 0.21}, "top_over_the_lowest_form_eV": {"r²SCAN+rVV10": 1.88}}, {"hop": 2, "between_forms": ["D", "one that isn't listed"], "atoms_that_move_A": [["Cu", 1.7], ["Cu", 1.49], ["Cu", 1.4], ["Cu", 1.26], ["Cu", 1.21], ["Bi", 1.07]], "Bi_at_the_top": {"height_A": -0.98, "neighbours_A": {"Cu": [2.56, 2.56, 2.57, 2.59, 2.65, 2.78, 3.1], "C": [2.94, 3.15, 3.15]}, "next_atom_beyond_those_A": 3.35, "Voronoi_volume_A3": 17.3, "Bader_charge_e": 0.21}, "top_over_the_lowest_form_eV": {"r²SCAN+rVV10": 1.93}}, {"hop": 3, "between_forms": ["D", "B"], "atoms_that_move_A": [["Cu", 2.18], ["Cu", 2.04], ["Bi", 1.93], ["Cu", 1.48], ["Cu", 1.35], ["Cu", 1.28], ["Cu", 1.25], ["Cu", 1.17]], "Bi_at_the_top": {"height_A": -0.94, "neighbours_A": {"Cu": [2.55, 2.56, 2.56, 2.63, 2.63, 2.79, 3.19], "C": [3.05, 3.1, 3.14]}, "next_atom_beyond_those_A": 3.24, "Voronoi_volume_A3": 17.2, "Bader_charge_e": 0.22}, "top_over_its_two_ends_eV": {"r²SCAN+rVV10": [0.73, 1.96]}, "top_over_the_lowest_form_eV": {"r²SCAN+rVV10": 1.97}}], "lowest_route_along_[-101]": {"hops_in_a_repeat": 19, "repeat_A": {"[-101]": 7.55, "[1-21]": 4.36}, "highest_hop": 3, "migration_barrier_eV": {"r²SCAN+rVV10": 1.97, "rev-vdW-DF2": 1.67, "RPBE+D4": 1.78}}, "lowest_route_along_[1-21]": {"hops_in_a_repeat": 19, "repeat_A": {"[-101]": 7.55, "[1-21]": 4.36}, "highest_hop": 3, "migration_barrier_eV": {"r²SCAN+rVV10": 1.97, "rev-vdW-DF2": 1.67, "RPBE+D4": 1.78}}}], "result": {"in the perfect crystal": {"carried_in_r²SCAN+rVV10_by": "Bi in place of Cu, with one Cu vacancy", "activation_energy_eV": {"r²SCAN+rVV10": 1.57, "rev-vdW-DF2": 1.37, "RPBE+D4": 2.0}}, "along [-101]": {"carried_in_r²SCAN+rVV10_by": "Bi in place of Cu, with one Cu vacancy", "activation_energy_eV": {"r²SCAN+rVV10": 1.46, "rev-vdW-DF2": 1.29, "RPBE+D4": 1.77}}, "along [1-21]": {"carried_in_r²SCAN+rVV10_by": "Bi in place of Cu, with one Cu vacancy", "activation_energy_eV": {"r²SCAN+rVV10": 1.46, "rev-vdW-DF2": 1.29, "RPBE+D4": 1.77}}, "segregation_energy_eV_negative_if_bound": {"r²SCAN+rVV10": -2.2, "rev-vdW-DF2": -1.94, "RPBE+D4": -2.17}, "easiest_top_over_the_lowest_state_in_the_perfect_crystal_eV": {"r²SCAN+rVV10": -0.74, "rev-vdW-DF2": -0.65, "RPBE+D4": -0.4}, "easiest_direction_less_the_perfect_crystal_eV": {"r²SCAN+rVV10": -0.11, "rev-vdW-DF2": -0.08, "RPBE+D4": -0.23}, "agreement": "The methods agree on the sign. In r²SCAN+rVV10, rev-vdW-DF2 and RPBE+D4 the activation energy is lower along the interface. They span 0.15 eV, or 65% of the largest.", "with_the_segregation_energy_counted": {"about": "That difference plus the segregation energy is the change in the activation energy of the flux of Bi, while it's dilute and in equilibrium with the perfect crystal. A strongly bound one soon fills its sites, and then gains less.", "easiest_direction_less_the_perfect_crystal_eV": {"r²SCAN+rVV10": -2.31, "rev-vdW-DF2": -2.02, "RPBE+D4": -2.4}, "agreement": "The methods agree on the sign. In r²SCAN+rVV10, rev-vdW-DF2 and RPBE+D4 that flux has a lower activation energy along the interface. They span 0.38 eV, or 16% of the largest."}, "log10_rates": {"about": "The common logarithm of (kT/h) exp(−E/kT), per second, with that activation energy as E. The prefactor is assumed, and entropies and correlation are left out, so it may be off by a few powers of ten.", "at_100_C": {"easiest direction": {"r²SCAN+rVV10": -6.8, "rev-vdW-DF2": -4.5, "RPBE+D4": -11.0, "spread": 6.5}, "perfect crystal": {"r²SCAN+rVV10": -8.3, "rev-vdW-DF2": -5.6, "RPBE+D4": -14.1, "spread": 8.5}}, "at_400_C": {"easiest direction": {"r²SCAN+rVV10": 2.2, "rev-vdW-DF2": 3.5, "RPBE+D4": -0.1, "spread": 3.6}, "perfect crystal": {"r²SCAN+rVV10": 1.4, "rev-vdW-DF2": 2.9, "RPBE+D4": -1.8, "spread": 4.7}}}}, "structures": {"of": "Bi in place of Cu, with one Cu vacancy, at the interface, relaxed in r²SCAN+rVV10", "cell_A": [[7.5521, 4.3602, 0.0], [-7.5521, 4.3602, 0.0], [0.0, 0.0, 22.0995]], "interface_at_z_A": 11.05, "symbols": "C C C C C C C C C C C C C C C C C C C C C C C C C C Cu Cu Cu Cu Cu Cu Cu Cu Cu Cu Cu Cu C C C C C C C C C C C C C C C C C C C C C C C C C C Cu Cu Cu Cu Cu Cu Cu Cu Cu Cu Cu Cu Cu Cu Cu Cu Cu Cu Cu Cu Cu Cu Cu Cu Cu Cu Cu Cu Cu Cu Cu Cu Cu Cu Cu Cu Cu Cu Cu Cu Cu Cu Cu Cu Cu Cu Cu Cu Cu Cu Cu Cu Cu Cu Cu Cu Cu Cu Cu Cu Cu Cu Cu Cu Cu Cu Cu Cu Cu Cu Bi", "lowest_form_A": [[5.22, 5.0, 16.0], [4.83, 3.66, 16.0], [2.9, 5.67, 15.99], [2.51, 4.33, 15.99], [3.48, 3.32, 15.99], [3.09, 1.98, 15.99], [0.57, 6.34, 15.98], [0.19, 5.0, 15.98], [1.15, 3.99, 15.98], [0.77, 2.65, 15.99], [1.73, 1.64, 15.99], [1.35, 0.3, 15.99], [5.8, 2.65, 15.99], [5.41, 1.31, 15.99], [6.38, 0.3, 15.98], [6.0, -1.04, 15.99], [6.96, -2.05, 15.99], [6.58, -3.39, 16.0], [7.54, 4.33, 15.99], [7.16, 2.98, 15.99], [4.06, 0.97, 15.99], [3.67, -0.37, 15.99], [4.64, -1.38, 15.99], [4.25, 6.0, 16.0], [2.32, -0.7, 15.99], [1.93, 6.67, 15.99], [3.96, 5.72, 19.25], [2.7, -0.82, 19.25], [0.18, 7.9, 19.25], [6.48, -3.0, 19.25], [5.22, -0.82, 19.25], [1.45, 1.36, 19.25], [0.19, 3.54, 19.26], [6.48, 1.36, 19.26], [3.96, 1.36, 19.25], [2.7, 3.54, 19.25], [1.44, 5.73, 19.26], [5.22, 3.54, 19.25], [5.23, 5.0, 12.76], [3.87, 4.67, 12.72], [2.9, 5.68, 12.74], [1.55, 5.34, 12.76], [3.48, 3.33, 12.71], [2.13, 2.99, 12.72], [0.58, 6.34, 12.83], [6.78, 1.65, 12.8], [1.16, 4.0, 12.73], [7.36, -0.7, 12.74], [1.74, 1.65, 12.76], [0.38, 1.31, 12.81], [5.8, 2.66, 12.79], [4.45, 2.32, 12.72], [6.39, 0.31, 12.75], [5.03, -0.03, 12.73], [6.97, -2.04, 12.76], [5.61, -2.38, 12.75], [7.55, 4.33, 12.86], [6.19, 4.0, 12.82], [4.06, 0.98, 12.72], [2.71, 0.64, 12.75], [4.64, -1.37, 12.73], [3.29, -1.7, 12.75], [2.32, -0.7, 12.8], [0.97, 7.69, 12.86], [5.22, 5.0, 21.28], [3.96, -1.54, 21.28], [1.44, 7.18, 21.28], [0.18, 0.64, 21.28], [6.48, -1.54, 21.28], [2.7, 0.64, 21.28], [1.45, 2.81, 21.28], [0.18, 4.99, 21.28], [5.22, 0.64, 21.28], [3.96, 2.82, 21.28], [2.7, 5.0, 21.28], [6.48, 2.82, 21.28], [6.48, 4.27, 1.21], [5.22, -2.27, 1.22], [2.7, 6.45, 1.22], [1.44, -0.09, 1.21], [0.19, 2.09, 1.21], [3.96, -0.09, 1.22], [2.71, 2.09, 1.22], [1.45, 4.27, 1.22], [6.48, -0.09, 1.22], [5.22, 2.09, 1.22], [3.96, 4.27, 1.22], [0.19, 6.45, 1.22], [0.19, 7.9, 3.25], [6.48, -3.0, 3.26], [3.96, 5.73, 3.27], [2.7, -0.81, 3.26], [1.44, 1.36, 3.26], [5.22, -0.81, 3.26], [3.96, 1.36, 3.28], [2.71, 3.54, 3.27], [0.19, 3.54, 3.26], [6.48, 1.36, 3.26], [5.22, 3.54, 3.26], [1.45, 5.72, 3.26], [1.44, 7.17, 5.29], [0.18, 0.63, 5.29], [5.22, 4.99, 5.31], [3.96, -1.54, 5.31], [2.69, 0.64, 5.31], [6.47, -1.55, 5.3], [5.22, 0.64, 5.32], [3.97, 2.82, 5.33], [1.45, 2.81, 5.31], [0.19, 4.99, 5.31], [6.48, 2.82, 5.31], [2.71, 5.0, 5.32], [2.7, 6.45, 7.34], [1.43, -0.1, 7.34], [6.46, 4.27, 7.36], [5.2, -2.27, 7.33], [3.96, -0.08, 7.34], [0.19, 2.08, 7.32], [6.48, -0.11, 7.33], [5.23, 2.11, 7.39], [2.72, 2.1, 7.36], [1.46, 4.26, 7.35], [0.18, 6.45, 7.34], [3.99, 4.26, 7.39], [3.96, 5.73, 9.36], [2.73, -0.81, 9.39], [6.44, -2.86, 9.34], [5.19, -0.81, 9.38], [1.49, 1.42, 9.39], [0.21, 3.54, 9.38], [6.45, 1.23, 9.36], [3.96, 1.36, 9.37], [2.73, 3.54, 9.37], [1.5, 5.66, 9.39], [0.02, 7.91, 9.81]], "top_of_the_easiest_route_A": [[5.22, 5.0, 16.0], [4.83, 3.66, 16.0], [2.9, 5.67, 15.99], [2.51, 4.33, 15.99], [3.48, 3.32, 15.99], [3.09, 1.98, 15.99], [0.57, 6.34, 15.98], [0.19, 5.0, 15.98], [1.15, 3.99, 15.98], [0.77, 2.65, 15.99], [1.73, 1.64, 15.99], [1.35, 0.3, 15.99], [5.8, 2.65, 15.99], [5.41, 1.31, 15.99], [6.38, 0.3, 15.98], [6.0, -1.04, 15.99], [6.96, -2.05, 15.99], [6.58, -3.39, 16.0], [7.54, 4.33, 15.99], [7.16, 2.98, 15.99], [4.06, 0.97, 15.99], [3.67, -0.37, 15.99], [4.64, -1.38, 15.99], [4.25, 6.0, 16.0], [2.32, -0.7, 15.99], [1.93, 6.67, 15.99], [3.96, 5.72, 19.25], [2.7, -0.82, 19.25], [0.18, 7.9, 19.25], [6.48, -3.0, 19.25], [5.22, -0.82, 19.25], [1.45, 1.36, 19.25], [0.19, 3.54, 19.26], [6.48, 1.36, 19.26], [3.96, 1.36, 19.25], [2.7, 3.54, 19.25], [1.44, 5.73, 19.26], [5.22, 3.54, 19.25], [5.22, 5.0, 12.76], [3.86, 4.66, 12.76], [2.9, 5.67, 12.77], [1.54, 5.33, 12.83], [3.48, 3.32, 12.76], [2.12, 2.98, 12.82], [0.57, 6.34, 12.79], [6.77, 1.64, 12.8], [1.16, 3.99, 12.9], [7.35, -0.7, 12.93], [1.73, 1.64, 12.78], [0.38, 1.31, 12.8], [5.8, 2.65, 12.75], [4.44, 2.31, 12.74], [6.38, 0.3, 12.87], [5.03, -0.03, 12.8], [6.96, -2.05, 12.88], [5.61, -2.38, 12.81], [7.54, 4.33, 12.75], [6.19, 3.99, 12.74], [4.06, 0.97, 12.74], [2.7, 0.64, 12.72], [4.64, -1.38, 12.78], [3.28, -1.71, 12.74], [2.31, -0.7, 12.72], [0.96, 7.68, 12.73], [5.22, 5.0, 21.27], [3.97, -1.55, 21.27], [1.45, 7.18, 21.27], [0.19, 0.64, 21.27], [6.48, -1.55, 21.28], [2.71, 0.63, 21.27], [1.45, 2.81, 21.27], [0.18, 5.0, 21.28], [5.22, 0.63, 21.28], [3.96, 2.82, 21.27], [2.71, 4.99, 21.27], [6.48, 2.82, 21.27], [6.49, 4.27, 1.21], [5.22, -2.27, 1.22], [2.71, 6.44, 1.2], [1.45, -0.09, 1.21], [0.19, 2.09, 1.22], [3.97, -0.09, 1.21], [2.71, 2.08, 1.21], [1.45, 4.26, 1.21], [6.49, -0.09, 1.22], [5.23, 2.09, 1.2], [3.97, 4.27, 1.21], [0.19, 6.45, 1.21], [0.2, 7.91, 3.25], [6.49, -2.99, 3.27], [3.96, 5.71, 3.26], [2.72, -0.83, 3.24], [1.45, 1.36, 3.25], [5.23, -0.82, 3.26], [3.98, 1.36, 3.24], [2.71, 3.53, 3.24], [0.19, 3.54, 3.26], [6.49, 1.37, 3.26], [5.24, 3.55, 3.24], [1.45, 5.71, 3.23], [1.45, 7.14, 5.25], [0.2, 0.66, 5.31], [5.23, 5.01, 5.31], [3.97, -1.56, 5.31], [2.72, 0.62, 5.25], [6.5, -1.56, 5.35], [5.24, 0.63, 5.31], [3.99, 2.82, 5.25], [1.44, 2.8, 5.3], [0.18, 4.98, 5.3], [6.5, 2.84, 5.3], [2.69, 4.96, 5.3], [2.69, 6.42, 7.31], [1.48, -0.17, 7.22], [6.52, 4.37, 7.35], [5.23, -2.25, 7.36], [3.97, -0.08, 7.31], [0.79, 1.67, 8.44], [6.48, -0.1, 7.37], [5.24, 2.13, 7.3], [2.77, 2.09, 7.24], [1.38, 4.19, 7.34], [0.17, 6.44, 7.32], [3.96, 4.29, 7.31], [3.82, 5.77, 9.38], [2.61, -0.72, 9.31], [0.13, 8.02, 9.32], [6.22, -3.01, 9.48], [5.04, -0.77, 9.39], [6.37, 1.51, 9.37], [3.88, 1.41, 9.31], [2.69, 3.56, 9.29], [1.39, 5.87, 9.35], [5.13, 3.59, 9.35], [0.09, 3.64, 9.95]]}, "notes_on_the_results": {"doubts": ["For Bi in place of Cu, with one Cu vacancy, at the interface: in RPBE+D4, the program warns that its dispersion energy at its highest point along [-101] may not compare with other structures'.", "For Bi in place of Cu, with one Cu vacancy, at the interface: in RPBE+D4, the program warns that its dispersion energy at its highest point along [1-21] may not compare with other structures'.", "For Bi as an interstitial, or on a site beside an interstitial Cu atom, at the interface: in RPBE+D4, the program warns that its dispersion energy at its lowest form may not compare with other structures'.", "For Bi as an interstitial, or on a site beside an interstitial Cu atom, at the interface: in RPBE+D4, the program warns that its dispersion energy at its highest point along [-101] may not compare with other structures'.", "For Bi as an interstitial, or on a site beside an interstitial Cu atom, at the interface: its highest hop along [-101] moves 8 atoms at once, by 12.7 Å in all, in a cell only 8.7 Å wide, so its barrier may depend on that width.", "For Bi as an interstitial, or on a site beside an interstitial Cu atom, at the interface: in RPBE+D4, the program warns that its dispersion energy at its highest point along [1-21] may not compare with other structures'.", "For Bi as an interstitial, or on a site beside an interstitial Cu atom, at the interface: its highest hop along [1-21] moves 8 atoms at once, by 12.7 Å in all, in a cell only 8.7 Å wide, so its barrier may depend on that width."]}, "run_times": ["r²SCAN+rVV10 stresses of the perfect crystal, for its lattice, in the DFT code (1 atoms): 5 s on 16 vCPUs (AMD EPYC).", "search for forms and paths on the learned potential PET-MAD, 28 runs (107 to 137 atoms): 3 to 2,880 s each on 8 vCPUs (AMD EPYC, AMD EPYC 9755, Intel Xeon).", "search for forms and paths on the learned potential PET-MAD, 2 runs (135 to 137 atoms): 1,929 to 8,380 s each on 16 vCPUs (AMD EPYC).", "force constants on the learned potential PET-MAD, from which DFT's optimiser starts, 29 runs (135 to 137 atoms): 39 to 615 s each on 8 vCPUs (AMD EPYC, AMD EPYC 9755, Intel Xeon).", "r²SCAN+rVV10 relaxations of forms, paths and saddles in the DFT code, 33 runs (135 to 137 atoms): 11 to 316 s each on one H100.", "r²SCAN+rVV10 single point, with a search for lower electronic states, in the DFT code, 23 runs (107 to 137 atoms): 34 to 51 s each on one H100.", "rev-vdW-DF2 stresses of the perfect crystal, for its lattice, in the DFT code (1 atoms): 6 s on 16 vCPUs (AMD EPYC).", "rev-vdW-DF2 single point, with a search for lower electronic states, in the DFT code, 9 runs (135 to 137 atoms): 22 to 26 s each on one H100.", "RPBE+D4 stresses of the perfect crystal, for its lattice, in the DFT code (1 atoms): 6 s on 16 vCPUs (AMD EPYC).", "RPBE+D4 single point, with a search for lower electronic states, in the DFT code, 9 runs (135 to 137 atoms): 21 to 44 s each on one H100.", "r²SCAN+rVV10 single point, with a search for lower electronic states, in the DFT code, 2 runs (108 to 136 atoms): 32 to 34 s each on one H200.", "rev-vdW-DF2 single point, with a search for lower electronic states, in the DFT code (136 atoms): 27 s on one H200.", "RPBE+D4 single point, with a search for lower electronic states, in the DFT code (136 atoms): 23 s on one H200.", "r²SCAN+rVV10 relaxations of forms, paths and saddles in the DFT code, 5 runs (107 to 108 atoms): 218 to 437 s each on 8 vCPUs (AMD EPYC 9755).", "rev-vdW-DF2 single point, with a search for lower electronic states, in the DFT code, 4 runs (107 to 108 atoms): 473 to 911 s each on 8 vCPUs (AMD EPYC, AMD EPYC 9755).", "RPBE+D4 single point, with a search for lower electronic states, in the DFT code, 4 runs (107 to 108 atoms): 356 to 675 s each on 8 vCPUs (AMD EPYC, AMD EPYC 9755)."]}